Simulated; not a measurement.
{"step": "Ti(NH3)Br* → Ti(HBr)(NH2)*", "face": "TiN(100)", "about": "Part of a network of reactions for the thermal atomic layer deposition of TiN on itself. The slab was cut from the crystal at rev-vdW-DF2's lattice (a = 4.230 Å), and is 6.4 Å thick, with its lowest 50% of atoms held and N and Ti outermost. In rev-vdW-DF2 it had the lowest surface energy of 6 endings with the film's own formula, of 6 low-index faces that aren't polar, each in its smallest cell. In rev-vdW-DF2's tests of this slab with Cl, CO and an adatom, a finer k-mesh than the energies' moved an energy of adsorption by up to 0.03 eV (1.4%), a wider cell (where the site was the same) by 0.010 eV (0.5%), and more held layers by 0.12 eV (6.2%), where the percentages are of those energies' mean size. Its low work function can bring the program's warning of density in the vacuum, but 7.5 Å more vacuum moved the energies of NH₃, NH₂ and Br by under 0.001 eV (0.1% of their binding). Vibrations are taken on a rigid slab, so by the reduced mass the stretch of a bond to one of its N, other than H's, can be a quarter or more too low.", "method": "Plane-wave PAW DFT in our DFT code. rev-vdW-DF2 made the structures and vibrations, from starts that learned potentials proposed, and r²SCAN+rVV10, optB88-vdW and RPBE are single points on those structures. optB88-vdW is close kin to rev-vdW-DF2, so their agreement shows little, and RPBE has no dispersion, so it binds large fragments too weakly. A star marks what is adsorbed. Each fragment is alone in its cell on a clean face, where a film that grows is crowded and rough. Energies are electronic, with no zero-point energy unless they say so. The slab is Ti48N48, with its lowest 48 atoms held, in a cell of 1.07 nm² by 25 Å, with a dipole correction. Its k-mesh is 2×2 shifted for structures and 3×3 for energies, which are extrapolated from a Gaussian smearing of 0.2 eV. Each energy had a search for lower electronic states. rev-vdW-DF2's also tested for a magnet, and the other methods have spin only where it found one. Wavenumbers are with the slab held still, so by the reduced mass the stretch of a bond to one of its atoms is too low, by up to about half where that atom is much the lighter. Reactants and products are each at their lowest found, and apart, from runs that aren't among those timed here. Atoms count as bonded within 1.22 times the sum of their covalent radii plus 0.1 Å, and hollows of different stacking aren't told apart.", "search": "The learned potential PET-MAD began 18 scans and 40 guesses with the bonds half made, and refined the lowest, which it also tried at 24 other places. Another learned potential climbed from 32 copies of the lowest tops. DFT tried 2 of the lowest paths, and a lower one may exist. Moves between sites and conformers are taken to be faster than the step. One calculator jumped between all these structures, which is the likely cause of any warning on its trajectory's energy.", "known_errors": ["Against 15 barriers of small molecules on Ru, Rh, Ir and NiAl, derived from measurements (three are those of functionals that match molecular beams, one of them RPBE), the mean absolute error was 0.41 eV (46% of the mean size) in rev-vdW-DF2, 0.50 (55%) in r²SCAN+rVV10, 0.35 (39%) in optB88-vdW and 0.16 (18%) in RPBE. On average rev-vdW-DF2 put the 7 from the gas 0.56 eV (77%) too low, the 5 splittings on the surface 0.29 eV (31%) too low and the 3 recombinations 0.28 eV (22%) too high. In rev-vdW-DF2, 29 differences between them of over 0.2 eV (0.87 on average) were 58% off, and 86% had the right sign. So rev-vdW-DF2 missed our pass mark (0.2 eV and 25%, with differences under 50% off and 85% right in sign). RPBE met it. Trends between faces are barely tested. No measured case had a halogen, a precursor or a large ligand, or was on Mo or a silicide.", "In all 26 whole reactions that were checked against tabulated enthalpies (of metal halides, carbonyls and RuO₄), all four methods put the way from the gaseous precursor to the film too far uphill, by a mean 1.6 to 1.9 eV a molecule (47% to 57% of the mean size). Their spread doesn't show this error, and how it's shared among the steps is unknown.", "A random 162 steps were searched again on PET-MAD alone, about three times as hard and from another seed. In rev-vdW-DF2 its top was over 0.1 eV lower (about 14% of a typical barrier) in 24, and that much higher in 11. Only 10 of the lower ones were converged saddles that lead to the products, and those were at most 0.5 eV lower.", "As a test of the program alone, VASP made r²SCAN+rVV10 single points on the same structures for 1099 steps of smaller fragments without spin. Its barriers differed from our DFT code's by a mean 0.004 eV (0.6% of their mean size), and by at most 0.03."], "outcome": "The top is a saddle that was converged on DFT's forces, with a negative curvature along its mode. DFT relaxations from its two sides gave the structures before and after it. Those could stop at 0.05 eV/Å, so either may be a shelf and no true minimum.", "reaction_energy_eV": {"rev-vdW-DF2": 1.47, "r²SCAN+rVV10": 1.54, "optB88-vdW": 1.46, "RPBE": 1.55, "range": "0.09 eV, 6% of their mean size (0.08 eV without RPBE)", "signs": "agree"}, "in_rev-vdW-DF2": {"apart": {"Ti(NH3)Br*": "Ti to 1 N and 4 Ti; Br to 1 Ti", "Ti(HBr)(NH2)*": "Ti to 1 N and 4 Ti; N to 1 Ti"}, "along_the_path": {"before": {"eV_against_the_top_on_the_structures_mesh": -2.4, "parting_N3–H6_Å": 1.03, "forming_Br2–H6_Å": 4.64, "bonded": "Ti to 1 N and 4 Ti; Br to 1 Ti"}, "top": {"eV_against_the_top_on_the_structures_mesh": 0.0, "parting_N3–H6_Å": 2.37, "forming_Br2–H6_Å": 1.49, "bonded": "Ti to 2 N and 2 Ti; N to 1 Ti"}, "after": {"eV_against_the_top_on_the_structures_mesh": -0.24, "parting_N3–H6_Å": 4.75, "forming_Br2–H6_Å": 1.73, "bonded": "Ti to 2 N and 2 Ti; N to 1 Ti"}}, "at_the_top": {"bonds_to_the_slab_Å": {"Ti1–N(s)": [2.03, 2.09], "Ti1–Ti(s)": [2.47, 2.48], "N3–Ti(s)": [2.3]}, "own_bonds_Å": {"Ti1–Br2": 2.72, "Ti1–N3": 2.06, "N3–H4": 1.02, "N3–H5": 1.02, "Br2–H6": 1.49}, "bader_charge_e": 0.61, "bader_charges_e": {"Ti1": 1.33, "Br2": -0.26, "N3": -1.27, "H4": 0.33, "H5": 0.33, "H6": 0.15}, "work_function_eV": {"clean": 3.17, "with_it": 2.9}, "d_band_centre_of_the_bonded_atoms_when_clean_eV": 0.79, "moment_of_the_cell_μB": 1.22, "largest_move_of_a_slab_atom_Å": 0.24, "wavenumbers_cm-1": "471i 9 43 85 101 142 188 277 306 315 453 504 527 533 1489 1920 3347 3430"}}, "run_times": ["a search for a fragment's poses with the learned potential PET-MAD (102 atoms): 408 s on 16 vCPUs (AMD EPYC).", "a search for a step's saddles with the learned potential PET-MAD (102 atoms): 1,913 s on 16 vCPUs (Intel Xeon).", "rev-vdW-DF2 search for a saddle and its ends in our DFT code, with the learned potential PET-MAD choosing the steps, 2 runs (102 atoms): 2,305 to 4,233 s each on 16 vCPUs (Intel Xeon).", "rev-vdW-DF2 relaxation of a slab in our DFT code (96 atoms): 72 s on 16 vCPUs (Intel Xeon).", "rev-vdW-DF2 single point on a slab in our DFT code, with a search for lower electronic states, 2 runs (96 atoms): 53 to 339 s each on 16 vCPUs (AMD EPYC, Intel Xeon).", "r²SCAN+rVV10 single point on a slab in our DFT code, with a search for lower electronic states (96 atoms): 141 s on 16 vCPUs (AMD EPYC).", "optB88-vdW single point on a slab in our DFT code, with a search for lower electronic states (96 atoms): 53 s on 16 vCPUs (AMD EPYC).", "RPBE single point on a slab in our DFT code, with a search for lower electronic states (96 atoms): 125 s on 16 vCPUs (Intel Xeon).", "searches for saddles and their ends with a learned potential, and not DFT (102 atoms): 44 s on one shared H100.", "rev-vdW-DF2 single point on a slab in our DFT code, with a search for lower electronic states (102 atoms): 815 s on 32 vCPUs (Intel Xeon).", "r²SCAN+rVV10 single point on a slab in our DFT code, with a search for lower electronic states (102 atoms): 557 s on 32 vCPUs (Intel Xeon).", "optB88-vdW single point on a slab in our DFT code, with a search for lower electronic states (102 atoms): 263 s on 32 vCPUs (AMD EPYC).", "RPBE single point on a slab in our DFT code, with a search for lower electronic states (102 atoms): 220 s on 32 vCPUs (AMD EPYC).", "rev-vdW-DF2 force constants of an adsorbate by finite differences in our DFT code (102 atoms): 1,124 s on 16 vCPUs (AMD EPYC)."]}